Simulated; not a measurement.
{"formula": "LaCuOS", "space_group": "P4/nmm", "property": "large polarons", "method": {"name": "r²SCAN, by Fröhlich's model and Feynman's solution of it, from the band masses, the Born charges and the vibrations at Γ", "program": "dft", "known_error": "In our tests on six simple semiconductors and halides, the electrons' coupling lay within 20% of the value that follows from measurements in five (listed by Devreese, arXiv:cond-mat/0004497) and was half of it in CuCl (whose measured phonon we took from memory), and holes, edges of d or f bands and compounds of Pb, Bi or Po weren't tested."}, "notes": ["Masses are in electron masses, at the polar phonons' energy from each band edge, and α is the Fröhlich coupling. The model leaves out short-range forces, which can trap a carrier whatever its α.", "The remaining notes are on the crystal's structure and ground state.", "r²SCAN puts Cu's and Ag's filled d levels too high, so such a compound's gap is typically 0.6 to 1.1 eV too narrow, and can close."], "structure": {"origin_choice": 2, "cell": {"a": 3.98, "c": 8.535}, "sites": [["La", "2c", 0.25, 0.25, 0.3515], ["Cu", "2a", 0.75, 0.25, 0], ["O", "2b", 0.75, 0.25, 0.5], ["S", "2c", 0.25, 0.25, 0.8418]], "relaxed_in": "r²SCAN", "starting_structure": "a measured one from the Crystallography Open Database"}, "values": {"electron_frohlich_coupling": 1.63, "electron_polaron_binding_meV": 69, "electron_polaron_mass_m_e": 0.91, "hole_frohlich_coupling": 2.09, "hole_polaron_binding_meV": 89, "hole_polaron_mass_m_e": 1.7, "mean_longitudinal_polar_phonon_meV": 41}, "ground_state": {"method": "r²SCAN", "program": "dft", "energy_above_hull_meV_per_atom": 0, "magnetic_order": "none"}, "notes_on_the_results": {"notes": ["ε∞ is 6.67 and ε₀ is 20.8, and 1/ε∞ − 1/ε₀, as a mean over directions, is 0.102. The longitudinal polar modes that screen most lie between 24 and 67 meV.", "Electrons, at Γ: the conductivity mass is 0.63, and α uses ⟨√m⟩² = 0.74. Summed over the polar modes, α is 1.63, and with a mean phonon of 42 meV the length √(ħ/2mω) is 11.2 Å. The polaron is bound by 69.4 meV, and its mass is 0.91. With the band's anisotropy, the coupling is taken to add to the polaron's mass as α = 1.93 would in a round band. By direction and band, the masses run from about 0.44 to 3.1 or more, so one mass stands for them only roughly.", "Holes, at Γ: the conductivity mass is 1.1, and α uses ⟨√m⟩² = 1.2, over 2 bands. Summed over the polar modes, α is 2.09, and with a mean phonon of 42 meV the length √(ħ/2mω) is 8.7 Å. The polaron is bound by 89.3 meV, and its mass is 1.7. With the band's anisotropy, the coupling is taken to add to the polaron's mass as α = 2.44 would in a round band. The bands' mixing, which is left out, would make the polaron heavier. By direction and band, the masses run from about 0.41 to 3.6 or more, so one mass stands for them only roughly."]}, "run_times": {"this_property": ["r²SCAN DFPT Γ-point phonons, permittivity and Born charges with their ground state (8 atoms, 100 k-points, 400-point k-mesh for the field's response in a reduced basis): 70 s on 16 vCPUs (AMD EPYC).", "r²SCAN single point with band energies (8 atoms, 64 k-points, bands at 49 k-points): 4 s on 4 vCPUs (AMD EPYC).", "Together these used 19 vCPU-minutes."]}}